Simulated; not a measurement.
{"series": "Knocking Hf, kicked with any ligands of its own, off bare monoclinic HfO₂(-111), along the normal, after a modification (added HCl)", "what_changes": "the coverage, and with it the site", "about": "These values are gathered from the members' own records, and the series may have further members that aren't given here. A pair of members is compared in the methods that have both. The methods disagree on it if two put it in opposite orders, each by more than any stated margin, and it's otherwise too close to tell if one is within that margin. Signs are counted likewise. A percentage is null where the mean size is within the margin. Agreement between methods doesn't show that they're right.", "quantities": [{"quantity": "the least kick that takes it off, in eV", "methods_and_checks": ["Molecular dynamics in r²SCAN in VASP, on few k-points, with each threshold found to within 3%. Where surfaces are compared, each has one site, chosen for its few bonds to the host, and beside a foreign atom if any is. It needn't be the easiest site. A group's atoms all get the same velocity, and the threshold for a recoil of just one of them could be quite different. A sample was searched again in other functionals. Three thresholds in r²SCAN were checked against electron-beam damage. A threshold's largest part is the energy to free an atom, which was checked by 24 elements' cohesive energies, without zero-point or spin–orbit terms. In r²SCAN those are a mean of 0.36 eV (6%) off, and the differences between elements 0.51 eV (25%), of which 94% have the right sign. The three thresholds meet the marks that were set beforehand, and those differences miss theirs, of 20%. Neither check has a surface of this sort, so it's unchecked."], "members": [{"member": "none: Hf from atom 96, with 6 bonds to O", "note": "HfO₂ leaves. Its own record lists doubts.", "r²SCAN": 16.9}, {"member": "1 in the cell, or 0.8 per nm²: Hf from atom 98, with 7 bonds to Cl and O", "note": "HfClO leaves.", "r²SCAN": 17.2}, {"member": "4 in the cell, or 3.1 per nm²: HfCl from atom 90, with 5 bonds to O", "note": "HfClO₂ leaves. After a weaker kick it comes back while moving fast sideways, and might then bounce off. Its own record lists doubts.", "r²SCAN": 25.1}, {"member": "9 in the cell, or 6.9 per nm²: HfCl from atom 98, with 6 bonds to Cl and O", "note": "The search was stopped unfinished, for want of computing time. A kick of 16.21 eV took the Hf off, as HfCl₃(OH). The threshold may be much lower. Its own record lists doubts."}, {"member": "14 in the cell, or 10.7 per nm²: HfCl₅ from atom 106, with 1 bond to Cl", "note": "HfCl₅(ClH)(OH₃) leaves. Its own record lists doubts.", "r²SCAN": 1.71}]}, {"quantity": "the frozen removal energy, in eV", "methods_and_checks": ["In VASP, on few k-points. The energy to take the kicked atoms far away with every atom frozen, theirs and the slab's, as single points on the r²SCAN structure. The slab and the free atoms are each neutral, and each the lowest that a few starting spins led to. The other methods start from r²SCAN's electronic states, and only rVV10 has long-range dispersion. Nothing relaxes, so it's more than a desorption energy. It can't be measured."], "members": [{"member": "none: Hf from atom 96, with 6 bonds to O", "note": "Its own record lists doubts.", "r²SCAN": 24.62, "r²SCAN+rVV10": 24.94, "PBEsol": 24.7, "RPBE": 22.29, "HSE06": 24.69}, {"member": "1 in the cell, or 0.8 per nm²: Hf from atom 98, with 7 bonds to Cl and O", "r²SCAN": 24.77, "r²SCAN+rVV10": 25.09, "PBEsol": 24.72, "RPBE": 22.39, "HSE06": 24.83}, {"member": "4 in the cell, or 3.1 per nm²: HfCl from atom 90, with 5 bonds to O", "note": "Its own record lists doubts.", "r²SCAN": 20.14, "r²SCAN+rVV10": 20.6, "PBEsol": 20.0, "RPBE": 17.6, "HSE06": 20.15}, {"member": "9 in the cell, or 6.9 per nm²: HfCl from atom 98, with 6 bonds to Cl and O", "note": "Its own record lists doubts.", "r²SCAN": 20.17, "r²SCAN+rVV10": 20.68, "PBEsol": 19.98, "RPBE": 17.46, "HSE06": 20.07}, {"member": "14 in the cell, or 10.7 per nm²: HfCl₅ from atom 106, with 1 bond to Cl", "note": "Its own record lists doubts.", "r²SCAN": 6.95, "r²SCAN+rVV10": 7.43, "PBEsol": 6.56, "RPBE": 5.46, "HSE06": 7.02}], "agreement": {"margin": 0.1, "all methods": {"on_each_member's_sign": {"agree": 5, "disagree": 0}, "on_each_pair's_order": {"agree": 8, "disagree": 0, "too_close_to_tell": 2}}, "r²SCAN+rVV10 against r²SCAN": {"on_each_member's_sign": {"agree": 5, "disagree": 0}, "on_each_pair's_order": {"agree": 9, "disagree": 0, "too_close_to_tell": 1}, "mean_difference": 0.418, "mean_absolute_difference_as_percent_of_the_mean_size": 2.2, "mean_absolute_difference_in_changes_between_members_as_percent_of_their_mean_size": 1.3}, "PBEsol against r²SCAN": {"on_each_member's_sign": {"agree": 5, "disagree": 0}, "on_each_pair's_order": {"agree": 8, "disagree": 0, "too_close_to_tell": 2}, "mean_difference": -0.138, "mean_absolute_difference_as_percent_of_the_mean_size": 0.9, "mean_absolute_difference_in_changes_between_members_as_percent_of_their_mean_size": 2.7}, "RPBE against r²SCAN": {"on_each_member's_sign": {"agree": 5, "disagree": 0}, "on_each_pair's_order": {"agree": 8, "disagree": 0, "too_close_to_tell": 2}, "mean_difference": -2.29, "mean_absolute_difference_as_percent_of_the_mean_size": 11.8, "mean_absolute_difference_in_changes_between_members_as_percent_of_their_mean_size": 6.6}, "HSE06 against r²SCAN": {"on_each_member's_sign": {"agree": 5, "disagree": 0}, "on_each_pair's_order": {"agree": 9, "disagree": 0, "too_close_to_tell": 1}, "mean_difference": 0.022, "mean_absolute_difference_as_percent_of_the_mean_size": 0.3, "mean_absolute_difference_in_changes_between_members_as_percent_of_their_mean_size": 1.0}}}]}